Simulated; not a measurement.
{"formula": "V13Al3", "space_group": "Amm2", "property": "relaxed structure and formation energy", "method": {"name": "r²SCAN", "program": "dft", "known_error": "On magnetic metals in our tests, it missed measured formation enthalpies by 0.08 eV per atom and volumes by 2% on average. Its competing phases and elements may have used any of our builds. Put on one zero, their energies agreed within 0.13 meV per atom in nine of ten, but about one magnetic run in fifty ended in another state."}, "notes": ["A learned potential took the relaxation's first steps, and DFT finished it. No distortion of lower symmetry was looked for, except any that an order of spins or orbitals brings, so the crystal may be unstable against one.", "The hull is built from a list of measured and predicted phases of these elements, in the same method. Most of those were relaxed by a learned potential and then loosely by DFT, which in a few left the potential's cell as it was.", "In our tests the cohesive energies of 22 transition metals missed by 0.4 eV per atom on average, and a compound carries its elements' errors in proportion.", "The states at the Fermi level are averaged over about 0.1 eV.", "A label such as V1 counts that element's sites, in the structure's order.", "The formation energy is relative to bcc V and fcc Al.", "r²SCAN can give a metal moments that are too large, or that the real one lacks, and can choose the wrong order."], "structure": {"cell": {"a": 6.088, "b": 8.543, "c": 8.501}, "sites": [["V", "2a", 0, 0, -0.0014], ["V", "2a", 0, 0, 0.4826], ["V", "2b", 0.5, 0, 0], ["V", "4c", 0.2471, 0, 0.2376], ["V", "4d", 0, 0.2417, 0.2363], ["V", "4e", 0.5, 0.2398, 0.2393], ["V", "8f", 0.2471, 0.248, 0.9917], ["Al", "2b", 0.5, 0, 0.4853], ["Al", "4c", 0.249, 0, 0.7441]], "relaxed_in": "r²SCAN", "before_relaxation": {"source": "a calculated one from the Alexandria database", "space_group": "Amm2", "cell": {"a": 6.104, "b": 8.547, "c": 8.501}, "sites": [["V", "2a", 0, 0, 0], ["V", "2a", 0, 0, 0.4832], ["V", "2b", 0.5, 0, 0.001], ["V", "4c", 0.2429, 0, 0.2379], ["V", "4d", 0, 0.2412, 0.2367], ["V", "4e", 0.5, 0.2398, 0.2359], ["V", "8f", 0.2459, 0.2471, 0.9927], ["Al", "2b", 0.5, 0, 0.4837], ["Al", "4c", 0.2488, 0, 0.7455]]}}, "values": {"formation_energy_eV_per_atom": -0.121, "energy_above_hull_meV_per_atom": 87, "cohesive_energy_eV_per_atom": 4.59, "band_gap_eV": 0.0, "states_at_fermi_level_per_eV_per_atom": 0.96, "unenhanced_sommerfeld_coefficient_mJ_per_K2_per_mol_of_atoms": 2.26, "density_g_per_cm3": 5.58, "volume_Å3_per_atom": 13.82, "magnetic_order": "ferrimagnetic", "kind_of_order_is_decided_in_this_method": true, "net_moment_μB_per_formula_unit": 1.09, "dimensions_of_bonding": 3, "is_polar": true, "nearest_neighbours_Å": {"V–V": 2.53, "V–Al": 2.61}, "neighbours": {"V1, V3 and V5": "12 V at 2.53 to 3.14 Å and 2 Al at 2.64 to 2.68 Å", "V2": "10 V at 2.57 to 3.09 Å and 4 Al (2 at 2.69 and 2 at 3.04 Å)", "V4": "13 V (7 at 2.53 to 2.57 and 6 at 2.98 to 3.08 Å) and 1 Al at 2.61 Å", "V6": "10 V at 2.56 to 3.14 Å and 4 Al (2 at 2.70, 1 at 2.93 and 1 at 3.10 Å)", "V7": "11 V (7 at 2.57 to 2.64 and 4 at 2.98 to 3.08 Å) and 3 Al (1 at 2.65, 1 at 2.99 and 1 at 3.04 Å)", "Al1": "12 V at 2.61 to 3.10 Å and 2 Al at 2.68 Å", "Al2": "11 V at 2.64 to 3.04 Å and 3 Al (1 at 2.68, 1 at 3.03 and 1 at 3.06 Å)"}, "lowest_mixture_of_other_formulas": [{"formula": "V3Al", "space_group": "Fm-3m", "share_of_atoms": 0.75, "formation_energy_eV_per_atom": -0.278, "structure_is_from": "our own calculations"}, {"formula": "V", "share_of_atoms": 0.25}], "energy_above_that_mixture_meV_per_atom": 87}, "notes_on_the_results": {"notes": ["Another structure of this formula, one built by analogy with a form of V₁₃Ga₃, in space group Amm2 too but with its atoms arranged differently, lies 60 meV per atom below the crystal. That structure has a formation energy of −0.181 eV per atom and 14.0 Å³ per atom, and is listed with 16 atoms in its primitive cell. On its own mesh of k-points, that structure's gap is zero in r²SCAN.", "The relaxed crystal is itself among the listed phases, one from Alexandria."]}, "run_times": {"relaxation_and_ground_state": ["The learned potential PET-OMat, first guess at the structure, which DFT may not use (16 atoms): 13 s on 4 vCPUs (Intel Xeon).", "r²SCAN single point (16 atoms, 48 k-points, spin-polarised): 4.5 min on 4 vCPUs (AMD EPYC).", "r²SCAN relaxation, 3 runs (6 steps): from 21 s (16 atoms, 180 k-points) to 1.7 min (32 atoms, 90 k-points, spin-polarised) on 16 vCPUs, summing to 3.2 min.", "r²SCAN single point (16 atoms, 200 k-points, light settings): 21 s on 4 vCPUs (AMD EPYC).", "r²SCAN single point, 19 runs: from 16 s (16 atoms, 384 k-points) to 75 s (32 atoms, 192 k-points, spin-polarised) on 16 vCPUs, summing to 9.6 min.", "r²SCAN single point with band energies (16 atoms, 384 k-points, bands at 180 k-points, spin-polarised): 76 s on 16 vCPUs (AMD EPYC).", "Together these used 4.1 vCPU-hours."]}}